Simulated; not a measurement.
{"formula": "Zr3Ir7Si4", "space_group": "C2/m", "property": "relaxed structure and formation energy", "method": {"name": "r²SCAN", "program": "our DFT code", "known_error": "On alloys and other crystals with few anions or none in our tests, it missed measured formation enthalpies by 0.05 eV per atom and volumes by 1.5% on average. Its competing phases and elements may have used any of our builds. Put on one zero, their energies agreed within 0.13 meV per atom in nine of ten, but about one magnetic run in fifty ended in another state."}, "notes": ["A learned potential took the relaxation's first steps, and DFT finished it. No distortion of lower symmetry was looked for, except any that an order of spins or orbitals brings, so the crystal may be unstable against one.", "The values with spin–orbit coupling rest on a further run, with no atom moved. All the others leave it out. In our tests on six compounds, our DFT code and VASP differed by 0.01 eV per atom on average in the coupling's effect on the formation energy.", "The hull is built from a list of measured and predicted phases of these elements, in the same method. Most of those were relaxed by a learned potential and then loosely by DFT, which in a few left the potential's cell as it was.", "In our tests the cohesive energies of 22 transition metals missed by 0.4 eV per atom on average, and a compound carries its elements' errors in proportion.", "The states at the Fermi level are averaged over about 0.1 eV.", "A label such as Zr1 counts that element's sites, in the structure's order.", "The formation energy is relative to ω-Zr (lower in r²SCAN than its usual form), fcc Ir and diamond Si.", "Our list of phases has no other structure of this formula, so none was compared."], "structure": {"cell": {"a": 14.677, "b": 3.922, "c": 8.97, "beta": 123.72}, "sites": [["Zr", "2a", 0, 0, 0], ["Zr", "4i", 0.327, 0, 0.3319], ["Ir", "2c", 0, 0, 0.5], ["Ir", "4i", 0.1642, 0, 0.429], ["Ir", "4i", 0.3055, 0, 0.9584], ["Ir", "4i", 0.4928, 0, 0.7202], ["Si", "4i", 0.1133, 0, 0.835], ["Si", "4i", 0.3328, 0, 0.7267]], "relaxed_in": "r²SCAN", "before_relaxation": {"source": "a guess, made by putting other elements into another crystal's structure, and relaxing or resizing it with learned potentials", "space_group": "C2/m", "cell": {"a": 14.652, "b": 3.92, "c": 9.004, "beta": 123.88}, "sites": [["Zr", "2a", 0, 0, 0], ["Zr", "4i", 0.3256, 0, 0.3271], ["Ir", "2c", 0, 0, 0.5], ["Ir", "4i", 0.1648, 0, 0.4279], ["Ir", "4i", 0.3071, 0, 0.9586], ["Ir", "4i", 0.492, 0, 0.7162], ["Si", "4i", 0.1131, 0, 0.8343], ["Si", "4i", 0.3345, 0, 0.7287]]}}, "values": {"formation_energy_eV_per_atom": -1.044, "energy_above_hull_meV_per_atom": 0, "cohesive_energy_eV_per_atom": 7.16, "band_gap_eV": 0.0, "states_at_fermi_level_per_eV_per_atom": 0.38, "unenhanced_sommerfeld_coefficient_mJ_per_K2_per_mol_of_atoms": 0.89, "density_g_per_cm3": 13.39, "volume_Å3_per_atom": 15.34, "magnetic_order": "none", "formation_energy_with_spin_orbit_eV_per_atom": -1.032, "band_gap_with_spin_orbit_eV": 0.0, "states_at_fermi_level_with_spin_orbit_per_eV_per_atom": 0.35, "dimensions_of_bonding": 3, "is_polar": false, "nearest_neighbours_Å": {"Ir–Si": 2.32, "Zr–Si": 2.77, "Zr–Ir": 2.86}, "neighbours": {"Zr1": "6 Si (2 at 2.77 and 4 at 3.03 Å) and 10 Ir (4 at 3.14, 2 at 3.21 and 4 at 3.31 Å)", "Zr2": "10 Ir at 2.86 to 3.19 Å and 4 Si (2 at 2.87 and 2 at 2.88 Å)", "Ir1": "2 Si at 2.50 Å (180° apart), 6 Ir (2 at 2.81 and 4 at 2.83 Å) and 4 Zr at 2.88 Å [cuboctahedron]", "Ir2 and Ir4": "3 Si at 2.38 to 2.45 Å, 5 Ir at 2.74 to 2.87 Å and 4 Zr at 2.86 to 3.21 Å", "Ir3": "4 Si (1 at 2.32, 1 at 2.39 and 2 at 2.50 Å), 3 Ir (1 at 2.76 and 2 at 2.90 Å) and 5 Zr (2 at 2.96, 1 at 3.19 and 2 at 3.31 Å)", "Si1": "6 Ir (1 at 2.39, 2 at 2.45 and 3 at 2.50 Å) and 3 Zr (1 at 2.77 and 2 at 2.88 Å)", "Si2": "5 Ir at 2.32 to 2.43 Å and 4 Zr (2 at 2.87 and 2 at 3.03 Å)"}, "shortest_distances_of_other_pairs_Å": {"Si–Si": 3.85, "Zr–Zr": 3.92}, "lowest_mixture_of_other_formulas": [{"formula": "Zr4Ir13Si9", "space_group": "Pmmn", "share_of_atoms": 0.587, "formation_energy_eV_per_atom": -0.964, "structure_is_by_analogy": true}, {"formula": "ZrIrSi", "space_group": "Pnma", "share_of_atoms": 0.248, "formation_energy_eV_per_atom": -1.2, "structure_is_from": "the Materials Project"}, {"formula": "ZrIr3", "space_group": "Pm-3m", "share_of_atoms": 0.165, "formation_energy_eV_per_atom": -0.802, "structure_is_from": "the Materials Project"}], "energy_above_that_mixture_meV_per_atom": -48}, "notes_on_the_results": {"notes": ["The relaxed crystal is itself among the listed phases, one built by analogy with a form of Zr₃Rh₇Si₄.", "No lower state came from starting with parallel spins."]}, "run_times": {"relaxation_and_ground_state": ["The learned potential PET-MAD, first guess at the structure, which DFT may not use (14 atoms): 10 s on 4 vCPUs (AMD EPYC).", "Our DFT code, r²SCAN single point, 2 runs (14 atoms): 10 s (160 k-points, light settings) and 14 s (48 k-points, spin-polarised) on 4 vCPUs (AMD EPYC).", "Our DFT code, r²SCAN single point, 3 runs (14 atoms): from 12 s (160 k-points, spin-polarised, light settings) to 18 s (432 k-points) on 16 vCPUs (AMD EPYC), summing to 43 s.", "Our DFT code, r²SCAN relaxation (14 atoms, 200 k-points, 7 steps): 20 s on 16 vCPUs (AMD EPYC).", "Our DFT code, r²SCAN single point with band energies (14 atoms, 240 k-points, bands at 315 k-points): 21 s on 16 vCPUs (AMD EPYC).", "Our DFT code, r²SCAN single point with density of states (14 atoms, 108 k-points, 864-point k-mesh for the density of states): 20 s on 16 vCPUs (AMD EPYC).", "Our DFT code, r²SCAN+SOC single point with density of states (14 atoms, 108 k-points, 864-point k-mesh for the density of states): 57 s on 16 vCPUs (AMD EPYC).", "Together these used 45 vCPU-minutes."]}}